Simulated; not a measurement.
{"formula": "Mg2CrTa2O8", "space_group": "P-1", "property": "Bader charges", "method": {"name": "r²SCAN+U (U = 1 eV on Cr), with Bader's analysis of the density", "program": "our DFT code", "known_error": "In our tests on over 100 crystals, our DFT code's and VASP's mean charges of an element differed by 0.01 e in the median, and by about 0.3 e at most, in perchlorates, where our DFT code's match a calculation with all the electrons."}, "notes": ["Sites are numbered by element in the order of the structure's list, and are given only where an element's atoms differ by 0.05 e or more.", "A Bader charge is not an oxidation state: in a salt it's usually smaller, and in an alloy it also counts how the atoms share the space.", "Our own script averages the atoms' charges, and gives any maximum of the density on a bond between two like atoms of a non-metal or metalloid to those atoms.", "The values leave out spin–orbit coupling.", "The remaining notes are on the crystal's structure and ground state.", "In our tests on oxides, the gap in r²SCAN with a U missed measured ones by 0.5 eV on average, and was about as often too wide as too narrow.", "r²SCAN+U can choose the wrong magnetic order, or give one to a crystal that really has none."], "caution": "The crystal's structure or ground state is in some doubt; see the notes after the results.", "structure": {"cell": {"a": 5.139, "b": 6.006, "c": 9.937, "alpha": 104.87, "beta": 90.91, "gamma": 91.08}, "sites": [["Mg", "2i", 0.2444, 0.3703, 0.4575], ["Mg", "2i", 0.2527, 0.9142, 0.5452], ["Cr", "2i", 0.2512, 0.1453, 0.9976], ["Ta", "2i", 0.2401, 0.7943, 0.2372], ["Ta", "2i", 0.2644, 0.5321, 0.7645], ["O", "2i", 0.0476, 0.2013, 0.6226], ["O", "2i", 0.0648, 0.4916, 0.1487], ["O", "2i", 0.0858, 0.9503, 0.1194], ["O", "2i", 0.1234, 0.6553, 0.6166], ["O", "2i", 0.379, 0.0535, 0.3841], ["O", "2i", 0.429, 0.782, 0.8795], ["O", "2i", 0.4262, 0.2915, 0.8518], ["O", "2i", 0.4494, 0.5915, 0.3738]], "relaxed_in": "r²SCAN+U (U = 1 eV on Cr)", "starting_structure": "a calculated one from the Materials Project"}, "values": {"mean_charges_e": {"Mg": 1.76, "Cr": 1.57, "Ta": 2.97, "O": -1.38}, "charges_of_unlike_sites_e": {"O1": -1.49, "O2": -1.26, "O3": -1.25, "O4": -1.49, "O5": -1.5, "O6": -1.23, "O7": -1.3, "O8": -1.49}, "mean_basin_volumes_Å3": {"Mg": 4.7, "Cr": 10.2, "Ta": 9.4, "O": 13.7}}, "ground_state": {"method": "r²SCAN+U", "program": "our DFT code", "energy_above_hull_meV_per_atom": 63, "magnetic_order": "antiferromagnetic"}, "notes_on_the_results": {"notes": ["The remaining notes are on the crystal's structure and ground state.", "The lowest calculated mixture of competing phases rests on the fitted energy of Cr, with which that metal's compounds are usually off by 0.1 eV for each of its atoms, and seldom by over 0.3. Alloys and other metal-rich compounds of Cr are left out in r²SCAN+U, and one of them might lower the mixture."]}, "run_times": {"this_property": ["Our DFT code, r²SCAN+U single point with Bader charges (26 atoms, 120 k-points, spin-polarised): 86 s on 16 vCPUs (AMD EPYC)."]}}